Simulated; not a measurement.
{"formula": "BaRhSbO6", "space_group": "P312", "property": "Bader charges", "method": {"name": "r²SCAN, with Bader's analysis of the density", "program": "our DFT code", "known_error": "In our tests on over 100 crystals, our DFT code's and VASP's mean charges of an element differed by 0.01 e in the median, and by about 0.3 e at most, in perchlorates, where our DFT code's match a calculation with all the electrons."}, "notes": ["A Bader charge is not an oxidation state: in a salt it's usually smaller, and in an alloy it also counts how the atoms share the space.", "Our own script averages the atoms' charges, and gives any maximum of the density on a bond between two like atoms of a non-metal or metalloid to those atoms.", "The values leave out spin–orbit coupling.", "The remaining notes are on the crystal's structure and ground state.", "The magnetic orders were compared without spin–orbit coupling, which is strong on Rh, and can change which is lowest.", "r²SCAN can choose the wrong magnetic order, or give one to a crystal that really has none."], "caution": "The crystal's structure or ground state is in some doubt; see the notes after the results.", "values": {"mean_charges_e": {"Ba": 1.72, "Rh": 1.84, "Sb": 3.0, "O": -1.09}, "mean_basin_volumes_Å3": {"Ba": 26.0, "Rh": 10.4, "Sb": 9.3, "O": 15.5}}, "structure": {"cell": {"a": 5.269, "c": 5.772}, "sites": [["Ba", "1a", 0, 0, 0], ["Rh", "1d", "1/3", "2/3", 0.5], ["Sb", "1f", "2/3", "1/3", 0.5], ["O", "6l", 0.0051, 0.3908, 0.3065]], "relaxed_in": "r²SCAN", "starting_structure": "a calculated one from the Alexandria database"}, "ground_state": {"method": "r²SCAN", "program": "our DFT code", "energy_above_hull_meV_per_atom": 50, "magnetic_order": "antiferromagnetic"}, "notes_on_the_results": {"notes": ["The remaining notes are on the crystal's structure and ground state.", "Without a U, the gap in r²SCAN of a compound with moments on an open d shell can be several times too narrow."]}, "run_times": {"this_property": ["Our DFT code, r²SCAN single point with Bader charges (18 atoms, 196 k-points, spin-polarised): 25 s on 16 vCPUs (AMD EPYC)."]}}